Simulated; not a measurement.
{"formula": "Mg2In8Sn", "space_group": "C2/m", "property": "optical response and colour of a metal", "method": {"name": "r²SCAN", "program": "dft", "known_error": "In our tests on 21 metals, its reflectance near 633 nm missed the measured one by 4 percentage points in the median, but by 19 to 28 in copper, TiN and AuAl₂, and in an earlier test by 38 in VN."}, "notes": ["The spectrum is that of independent particles, without local fields or spin–orbit coupling. The free electrons' damping isn't calculated, but taken as 0.1 eV. The transitions between bands are smeared by 0.1 eV, and their lifetimes, which would smooth peaks and dips, are left out.", "A reflectance is a flat surface's at normal incidence, and the colour is that of its mirror reflection in daylight. They and ε are means over polarisations. The film is free-standing and has that mean ε, and the sunlight is AM1.5G. The sphere is far smaller than the wavelength, and a value for a range is a mean over photon energy.", "The lowest plasmon is taken as the first energy at which ε₁ rises through zero with an ε₂ under 2, or under 5 if that zero is sharp. The strongest peak of energy loss can lie far higher. Over 8 eV ε₁ often grazes zero, so the plasmon can be many eV wide, and another zero could have counted. Its energy hasn't been tested against measurement."], "caution": "The crystal's structure or ground state is in some doubt; see the notes after the results.", "values": {"unscreened_plasma_energy_of_free_electrons_eV": 6.51, "least_unscreened_plasma_energy_over_polarisations_eV": 6.03, "polarisation_of_plasmon_and_onset": "in the direction in which the crystal conducts best", "lowest_plasmon_eV": 11.36, "interband_onset_eV": null, "reflectance_percent": {"450 nm": 85, "550 nm": 84, "633 nm": 85, "650 nm": 85}, "permittivity_at_633_nm": {"ε1": -33, "ε2": 19}, "interband_ε2": {"0.5 eV": 185, "0.75 eV": 114, "1 eV": 72, "1.25 eV": 52, "1.5 eV": 36, "2 eV": 18, "3 eV": 6.3, "5 eV": 1.6}, "plasmonic_quality_−ε1/ε2_at_633_nm": 1.7, "colour_CIELAB": {"L*": 94, "a*": 0, "b*": 0, "C*": 0}, "sunlight_absorbed_by_an_opaque_piece_percent": 14, "daylight_through_a_10_nm_film_percent": 16, "width_of_hyperbolic_range_eV": 0.0, "absorption_of_a_small_sphere_in_water_um2_per_um3": {"400 to 700 nm": 5.9, "700 to 1350 nm": 1.4}, "mean_interband_ε2_from_800_to_2500_nm": 83}, "structure": {"cell": {"a": 21.257, "b": 4.505, "c": 6.325, "beta": 107.87}, "sites": [["Mg", "4i", 0.2971, 0, 0.1935], ["In", "4i", 0.1145, 0, 0.4663], ["In", "4i", 0.1434, 0, 0.9985], ["In", "4i", 0.2896, 0, 0.6697], ["In", "4i", 0.4567, 0, 0.2668], ["Sn", "2a", 0, 0, 0]], "relaxed_in": "r²SCAN", "starting_structure": "a calculated one from the Alexandria database"}, "ground_state": {"method": "r²SCAN", "program": "dft", "energy_above_hull_meV_per_atom": 67, "magnetic_order": "none"}, "notes_on_the_results": {"notes": ["The free electrons' plasma energy is 6.51 eV (7.2 nearly perpendicular to the ab plane, 6.2 along b and 6.0 at 8° from a). The plasmon is given for light polarised in the direction in which the crystal conducts best. With the transitions between bands, the lowest plasmon lies at 11.36 eV, where that polarisation's ε₁ rises through zero and ε₂, with the free electrons' part, is 0.11.", "For light polarised in the direction in which the crystal conducts best, the ε₂ of the transitions between bands is already over 1 at 0.3 eV, the lowest energy that is looked at, so no onset is given. A clear window, in which it stays under 1 just above the plasmon, is looked for only where the plasmon lies under 5 eV.", "At 633 nm, depending on the polarisation, the reflectance runs from 83 to 89%, a contrast of 6 points.", "The absorption of a small sphere of it in water has no strong, clear peak between 0.5 and 5 eV, but rises to 130 μm² per μm³ by 5 eV. The sphere's plasmon needs ε₁ near −3.5 and a small ε₂.", "The remaining notes are on the crystal's structure and ground state.", "The crystal's relaxation moved far from the starting structure."]}, "run_times": {"this_property": ["r²SCAN single point with independent-particle optics (11 atoms, 225 k-points, 152 bands, k·p interpolation between the k-points): 80 s on 16 vCPUs (Intel Xeon)."]}}